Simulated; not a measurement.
{"material": "amorphous SiO₂/largely crystalline HfO₂ with an oxide layer of 75% Tl and 25% Ti", "family": "dipole layers between amorphous silica and largely crystalline hafnia", "design": {"dopant": "Tl", "codopant": "Ti", "share": 25}, "added_cations_1e14_per_cm2": {"Ti": 1.81, "Tl": 5.44}, "method": "Learned potentials made this structure. NEP89 quenched the two films, and PET-MAD relaxed them, and then, with every mass set to 25 u, melted the middle of the stack at 5000 K, held it at 3200 K for 4.5 ps, cooled it to 1400 K in 9 ps and then to 100 K, and relaxed it. r²SCAN at 500 eV (PAW, Γ point, dipole correction) then relaxed it for up to 12 steps, towards 0.12 eV/Å. Atoms tagged 0 stayed where the potentials put them, and those tagged 2 moved as one body. The undoped stacks' and crystalline oxides' values were calculated beforehand in the DFT code, with the same PAW files. A threshold shift is the vacuum step of a blank, which is the same stack with a layer of HfO₂, less this stack's.", "check_against_measurements": "This method missed its check: for six elements, differences between mean shifts were 0.32 V off, where 0.25 was allowed and predicting no change gives 0.44. That supports a large change's direction, and not its size. The other quantities are unchecked. Measured with Ti alone, in other stacks: about +0.25 V for 1 nm of its oxide (Maeng et al., Applied Physics Letters 96, 082905, 2010). No measured shift was compared for Tl.", "limits": "There is no silicon channel, gate metal or fixed charge, and the layer was put at the interface by hand. The potentials have no explicit long-range electrostatics. PET-MAD's energies favour large dipoles more than r²SCAN's do, so it probably exaggerates differences between layers. The slab's free faces can set its gap. The melt's height is fixed by an assumed volume for each oxide, which the added thickness mostly repeats.", "note": "This is one small glass. Its step scatters from glass to glass by 0.6 to 1.2 V, depending on the layer, so only the mean of many is a prediction. A state's shares are as the DFT code divides it among the atoms, and another division would give other shares.", "zero_of_the_shifts": "The blank only adds HfO₂ to HfO₂, which should shift nothing, yet its vacuum step lies 0.26 ± 0.05 V from that of the stack with no layer, for an unknown cause. So the zero of these shifts is unsure by about that much, and those from the blank were mostly more negative than the measured ones.", "threshold_shift_of_all_cells_V": {"mean": -0.962, "standard_error": 0.072, "cells": 125, "mean_from_the_stack_with_no_layer": -0.69}, "r2SCAN": {"vacuum_step_hafnia_less_silica_eV": -2.531, "slab_gap_eV": 2.61, "highest_filled_state_shares": {"O": 0.61, "Si": 0.04, "Hf": 0.0, "Ti": 0.02, "Tl": 0.33}, "lowest_empty_state_shares": {"O": 0.39, "Si": 0.0, "Hf": 0.61, "Ti": 0.0, "Tl": 0.0}, "threshold_shift_V": 0.856, "largest_force_left_eV_per_angstrom": 0.091, "dopants": {"Ti": {"effective_coordination_number": 3.81, "oxygen_bond_angstrom": 1.827, "share_of_its_oxygens_on_Si": 0.5, "share_of_its_oxygens_on_Hf": 0.38}, "Tl": {"effective_coordination_number": 3.97, "oxygen_bond_angstrom": 2.703, "share_of_its_oxygens_on_Si": 0.58, "share_of_its_oxygens_on_Hf": 0.5}}, "Si_O_Si_bridges": 43, "oxygens_on_one_Si": 10, "O_O_bonds": 0}, "structure_from_the_learned_potentials": {"cell_angstrom": [10.5, 10.5, 29.0], "elements": "O O O Si O O O Si Si Si O O O O Si O O O O O O O O O O Si Si O O O Si Si O Si O O Si O O O Si Si Si O Si O O Si O O O O O O O O Si O Si O O Si Si O Si O Si Si O Si O O O Hf O O Hf O O Hf O O O Hf O O Hf Hf Hf O O Hf Hf O O O Hf Hf O O O O O O O Hf O Hf Hf Hf O O O O O O O Hf O O Hf O O Hf O Hf O O O Hf Hf O Hf O O O O O O O O Hf Hf O Ti Tl O O O O Tl O Tl Tl O Tl O Ti Tl", "tags": "100111011010110110000010100110101110001000001010011100100010110000110111221221111112122221112211212222122111121212221111221121111111212112222121111111111111111", "positions_angstrom": [[7.465, 9.488, 12.597], [8.244, 7.063, 5.085], [1.873, 1.411, 6.904], [3.589, 5.507, 10.923], [3.487, 5.583, 12.526], [2.405, 6.209, 10.058], [1.326, 9.439, 7.173], [6.614, 6.057, 10.443], [9.787, 2.731, 9.516], [7.905, 9.722, 8.38], [5.588, 4.011, 13.491], [9.821, 8.393, 6.363], [6.914, 7.454, 11.196], [1.093, 8.462, 14.039], [4.308, 3.884, 6.293], [6.4, 0.411, 17.915], [5.819, 3.031, 9.907], [9.495, 9.501, 8.71], [7.973, 9.884, 5.169], [5.726, 4.216, 5.57], [7.394, 2.097, 5.437], [3.8, 10.243, 7.398], [0.333, 6.8, 15.936], [7.485, 3.846, 7.486], [7.312, 6.003, 8.998], [7.238, 3.66, 5.873], [0.405, 1.994, 6.653], [0.302, 2.335, 10.659], [5.016, 5.999, 10.337], [1.698, 5.361, 7.64], [4.422, 0.124, 12.598], [2.68, 9.256, 8.021], [3.46, 3.943, 10.428], [1.052, 7.898, 12.491], [8.265, 2.289, 9.966], [7.784, 0.582, 7.499], [1.443, 4.853, 6.109], [3.001, 4.612, 5.599], [7.284, 4.741, 11.163], [8.394, 4.509, 5.095], [8.338, 4.94, 8.344], [3.43, 1.327, 7.294], [1.965, 6.646, 8.579], [0.536, 7.417, 8.636], [7.157, 3.126, 10.791], [4.382, 4.26, 7.897], [9.481, 4.343, 9.317], [0.031, 8.687, 7.766], [7.431, 8.528, 7.342], [2.442, 9.659, 9.583], [2.602, 8.096, 11.897], [4.896, 1.669, 12.552], [0.649, 3.451, 6.016], [0.347, 5.81, 5.306], [7.284, 2.454, 12.259], [4.195, 2.248, 6.206], [9.213, 5.822, 5.621], [9.158, 5.789, 7.248], [6.063, 2.485, 13.341], [9.852, 1.128, 5.773], [2.886, 0.196, 12.026], [10.473, 8.191, 15.195], [8.248, 0.815, 5.945], [3.086, 7.684, 7.96], [8.273, 8.459, 5.926], [10.147, 2.132, 8.049], [2.203, 9.51, 11.159], [4.373, 3.313, 9.249], [3.798, 1.894, 8.766], [6.68, 9.078, 11.244], [0.603, 9.286, 11.564], [7.134, 9.702, 9.802], [9.137, 1.065, 21.64], [5.213, 9.902, 22.34], [6.854, 7.708, 17.87], [3.939, 2.759, 23.538], [5.412, 6.222, 22.028], [0.542, 4.466, 18.309], [6.628, 9.366, 20.138], [4.585, 3.665, 17.742], [8.39, 5.35, 16.372], [9.458, 7.887, 21.182], [9.043, 8.005, 14.441], [2.832, 7.784, 23.284], [8.6, 5.77, 19.15], [1.045, 4.435, 21.845], [5.306, 2.689, 21.998], [7.766, 1.022, 23.176], [0.375, 6.431, 21.828], [9.11, 9.954, 19.505], [1.104, 2.446, 20.317], [7.611, 4.02, 19.637], [2.592, 4.438, 23.147], [3.393, 9.739, 23.733], [8.894, 3.877, 21.34], [7.112, 6.873, 21.009], [10.474, 2.633, 22.105], [2.002, 4.261, 19.596], [6.012, 8.17, 22.829], [6.861, 6.01, 23.525], [3.799, 4.342, 21.502], [6.327, 4.408, 21.621], [6.547, 1.852, 14.722], [8.726, 9.543, 23.138], [1.138, 8.38, 22.375], [9.945, 5.875, 17.517], [3.214, 4.955, 18.188], [7.352, 0.886, 19.564], [8.131, 7.86, 19.463], [7.988, 7.644, 22.699], [2.919, 3.777, 14.574], [9.135, 2.692, 23.657], [1.192, 9.639, 20.091], [1.462, 2.768, 23.71], [1.563, 6.193, 23.589], [1.116, 0.776, 22.169], [4.394, 7.378, 18.955], [0.318, 9.546, 18.11], [8.45, 2.426, 18.886], [9.758, 7.761, 18.258], [10.224, 9.872, 21.576], [3.866, 7.812, 21.626], [4.976, 5.015, 16.016], [5.458, 0.466, 15.881], [6.15, 0.079, 23.915], [5.324, 9.078, 18.474], [10.41, 9.513, 16.133], [3.38, 2.644, 19.135], [1.872, 8.297, 17.915], [2.715, 8.027, 19.669], [2.395, 0.99, 19.643], [7.267, 9.936, 15.525], [7.899, 4.336, 23.023], [3.784, 9.893, 19.566], [6.43, 0.961, 21.611], [1.635, 6.348, 20.235], [6.069, 2.582, 19.9], [6.66, 2.774, 23.506], [9.291, 6.068, 23.035], [3.816, 0.963, 21.662], [4.018, 6.05, 23.547], [6.607, 6.094, 16.618], [2.692, 1.158, 23.308], [4.503, 9.418, 16.722], [4.148, 4.855, 14.218], [1.176, 3.997, 12.418], [4.404, 2.047, 16.554], [6.285, 4.689, 18.212], [0.282, 6.545, 12.331], [6.42, 7.224, 14.914], [2.086, 1.578, 15.502], [4.636, 10.184, 14.137], [9.855, 0.88, 12.4], [3.161, 7.488, 15.881], [5.164, 9.62, 11.516], [8.858, 1.505, 15.846], [1.423, 0.74, 17.973], [7.361, 8.676, 14.316], [8.859, 5.495, 13.483]]}, "structure_after_r2SCAN": {"cell_angstrom": [10.5, 10.5, 29.0], "elements": "O O O Si O O O Si Si Si O O O O Si O O O O O O O O O O Si Si O O O Si Si O Si O O Si O O O Si Si Si O Si O O Si O O O O O O O O Si O Si O O Si Si O Si O Si Si O Si O O O Hf O O Hf O O Hf O O O Hf O O Hf Hf Hf O O Hf Hf O O O Hf Hf O O O O O O O Hf O Hf Hf Hf O O O O O O O Hf O O Hf O O Hf O Hf O O O Hf Hf O Hf O O O O O O O O Hf Hf O Ti Tl O O O O Tl O Tl Tl O Tl O Ti Tl", "tags": "100111011010110110000010100110101110001000001010011100100010110000110111221221111112122221112211212222122111121212221111221121111111212112222121111111111111111", "positions_angstrom": [[7.226, 9.624, 12.556], [8.244, 7.063, 5.085], [1.873, 1.411, 6.904], [3.556, 5.476, 10.912], [3.305, 5.599, 12.494], [2.393, 6.186, 10.045], [1.326, 9.439, 7.173], [6.606, 6.053, 10.451], [9.768, 2.71, 9.512], [7.905, 9.722, 8.38], [5.282, 3.888, 13.362], [9.821, 8.393, 6.363], [6.922, 7.455, 11.187], [0.472, 8.51, 13.9], [4.308, 3.884, 6.293], [5.821, 0.4, 17.824], [5.819, 3.038, 9.887], [9.495, 9.501, 8.71], [7.973, 9.884, 5.169], [5.726, 4.216, 5.57], [7.394, 2.097, 5.437], [3.8, 10.243, 7.398], [-0.289, 6.846, 15.808], [7.485, 3.846, 7.486], [7.292, 5.984, 9.003], [7.238, 3.66, 5.873], [0.405, 1.994, 6.653], [0.281, 2.315, 10.658], [5.002, 5.988, 10.406], [1.698, 5.361, 7.64], [4.369, -0.068, 12.472], [2.68, 9.256, 8.021], [3.454, 3.921, 10.422], [0.534, 8.017, 12.326], [8.255, 2.278, 10.013], [7.784, 0.582, 7.499], [1.443, 4.853, 6.109], [3.001, 4.612, 5.599], [7.264, 4.733, 11.176], [8.394, 4.509, 5.095], [8.338, 4.94, 8.344], [3.43, 1.327, 7.294], [1.965, 6.646, 8.579], [0.536, 7.417, 8.636], [7.127, 3.122, 10.804], [4.382, 4.26, 7.897], [9.462, 4.327, 9.328], [0.031, 8.687, 7.766], [7.431, 8.528, 7.342], [2.396, 9.631, 9.592], [2.141, 8.024, 11.882], [4.826, 1.478, 12.423], [0.649, 3.451, 6.016], [0.347, 5.81, 5.306], [7.176, 2.452, 12.28], [4.195, 2.248, 6.206], [9.213, 5.822, 5.621], [9.158, 5.789, 7.248], [5.869, 2.399, 13.251], [9.852, 1.128, 5.773], [2.786, 0.03, 12.089], [9.826, 8.228, 15.031], [8.248, 0.815, 5.945], [3.086, 7.684, 7.96], [8.273, 8.459, 5.926], [10.147, 2.132, 8.049], [1.998, 9.48, 11.138], [4.37, 3.31, 9.239], [3.798, 1.894, 8.766], [6.604, 9.064, 11.182], [0.356, 9.479, 11.428], [7.106, 9.711, 9.777], [8.438, 1.089, 21.494], [4.514, 9.926, 22.195], [6.136, 7.715, 17.775], [3.24, 2.783, 23.392], [4.713, 6.246, 21.882], [-0.113, 4.524, 18.183], [5.922, 9.384, 20.032], [3.987, 3.656, 17.65], [7.739, 5.378, 16.293], [8.76, 7.921, 21.046], [8.391, 7.981, 14.336], [2.134, 7.809, 23.139], [7.975, 5.81, 19.058], [0.346, 4.459, 21.699], [4.607, 2.713, 21.852], [7.067, 1.046, 23.03], [-0.324, 6.455, 21.682], [8.423, 9.987, 19.384], [0.435, 2.483, 20.182], [6.945, 4.058, 19.489], [1.893, 4.462, 23.002], [2.694, 9.764, 23.587], [8.197, 3.892, 21.206], [6.414, 6.884, 20.868], [9.775, 2.657, 21.959], [1.356, 4.284, 19.44], [5.313, 8.194, 22.684], [6.162, 6.034, 23.379], [3.1, 4.366, 21.356], [5.628, 4.432, 21.475], [6.24, 1.831, 14.697], [8.028, 9.567, 22.992], [0.439, 8.404, 22.229], [9.292, 5.934, 17.388], [2.583, 4.944, 18.039], [6.725, 0.905, 19.474], [7.434, 7.88, 19.321], [7.288, 7.668, 22.554], [2.505, 3.547, 14.241], [8.436, 2.716, 23.512], [0.491, 9.679, 19.95], [0.762, 2.792, 23.564], [0.864, 6.218, 23.443], [0.418, 0.8, 22.024], [3.655, 7.427, 18.778], [-0.376, 9.584, 17.948], [7.782, 2.454, 18.75], [9.037, 7.821, 18.091], [9.525, 9.896, 21.43], [3.167, 7.836, 21.48], [4.381, 4.965, 15.878], [5.105, 0.482, 15.841], [5.451, 0.103, 23.77], [4.621, 9.108, 18.345], [9.8, 9.552, 15.971], [2.724, 2.636, 18.98], [1.155, 8.323, 17.796], [2.002, 8.077, 19.54], [1.698, 1.019, 19.49], [6.89, 9.906, 15.6], [7.2, 4.36, 22.877], [3.089, 9.927, 19.431], [5.731, 0.985, 21.465], [0.965, 6.371, 20.113], [5.398, 2.613, 19.744], [5.961, 2.799, 23.36], [8.592, 6.092, 22.89], [3.117, 0.987, 21.516], [3.318, 6.074, 23.401], [5.953, 6.136, 16.468], [1.993, 1.182, 23.163], [3.906, 9.54, 16.56], [3.778, 4.638, 14.063], [0.82, 4.283, 12.149], [3.983, 2.065, 16.411], [5.621, 4.76, 18.121], [-0.348, 6.76, 12.045], [5.824, 7.277, 14.829], [1.736, 1.337, 15.284], [4.762, 9.919, 13.971], [9.712, 0.969, 12.426], [2.508, 7.445, 15.793], [5.011, 9.438, 11.335], [8.516, 1.663, 15.818], [0.748, 0.771, 17.816], [6.712, 8.799, 14.254], [8.547, 5.526, 13.499]]}, "run_times": ["melt and quench of 2 cells with the learned potential PET-MAD, 64 runs (159 atoms): 1,997 to 5,311 s each on 4 vCPUs (AMD EPYC, Intel Xeon).", "r²SCAN relaxation, 125 runs (159 atoms): 112 to 1,273 s each on 16 vCPUs (AMD EPYC, Intel Xeon).", "HSE06 single point, 4 runs (159 atoms): 459 to 720 s each on 16 vCPUs (AMD EPYC)."]}